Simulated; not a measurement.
{"formula": "NiAl", "space_group": "Pm-3m", "property": "dilute substitutional solute", "of": {"solute": "Ag"}, "method": {"name": "r²SCAN supercell, relaxed in a fixed cell and corrected for its strain", "program": "dft", "known_error": "In pure non-magnetic metals, plain r²SCAN missed 22 measured heats of solution by 0.13 eV on average and up to 0.5, 32 changes of volume by 0.6 Å³ and up to 3.8, with transition metals' the worst, and 18 bindings with a vacancy by 0.07 eV and up to 0.2, and all three heats at saturation were 0.3 to 0.7 eV too high; no compound was checked."}, "notes": ["One atom of Ag took the place of one of Al or Ni in a supercell of 64 atoms that repeats every 9.9 Å, and the atoms were relaxed in the fixed cell. Each of two unlike sites was calculated.", "No site between the atoms was calculated. Each relaxation kept its starting symmetry, so a lower form with less would have been missed. Zero-point motion and the entropy of vibrations are left out."], "caution": "The crystal's structure or ground state is in some doubt; see the notes after the results.", "values": {"replaces": "Al", "heat_of_solution_from_its_element_eV": 0.82, "chemical_potential_of_the_replaced_atom_for_that_heat_from_its_element_eV": -1.14, "heat_of_solution_at_saturation_eV": 0.82, "change_of_volume_Å3_per_solute_atom": 4.5, "strongest_binding_with_a_neighbouring_vacancy_that_is_not_rare_at_that_chemical_potential_eV": 0.28, "that_vacancy_is_of": "Ni"}, "structure": {"cell": {"a": 2.863}, "sites": [["Ni", "1a", 0, 0, 0], ["Al", "1b", 0.5, 0.5, 0.5]], "relaxed_in": "r²SCAN", "starting_structure": "a measured one from the Crystallography Open Database"}, "ground_state": {"method": "r²SCAN", "program": "dft", "energy_above_hull_meV_per_atom": 0, "magnetic_order": "none"}, "notes_on_the_results": {"notes": ["Its heat of solution on Al is 0.82 eV, counted from fcc Ag (space group Fm-3m). That is for the growth of the host that favours the solute most, with a chemical potential, counted from the element at 0 K, of −1.14 eV for Al, in equilibrium with solid Ni₅Al₃ from the Materials Project. It would be 1.03 eV on Ni, in the growth that favours each. So those differences aren't site preferences. In a growth in which the host is poorest in Al, the Ag prefers the site of Al to that of Ni by 0.83 eV. In a growth in which the host is poorest in Ni, the Ag prefers the site of Ni to that of Al by 0.41 eV. None of the compounds of Ag that were calculated would form first in that growth, so the heat at saturation is the same. The higher that is, the less dissolves.", "Relaxing moves the nearest atoms: 8 Ni by 0.11 Å outwards on average; 6 Al by 0.04 Å inwards on average. By the cell's stress and the host's bulk modulus, each atom of Ag would swell the crystal by 4.5 Å³, or 39% of a mean atom's volume. The Ag has next to no moment.", "Its binding energy with a vacancy of Ni at 2.48 Å is 0.28 eV, so they attract. There the Ag, which is on Al, moves 0.17 Å towards the empty site. With other neighbours it is −0.01 eV for Al at 2.86 Å. Each is counted from the solute and the vacancy in cells of their own, with every cell corrected for its strain. A lone vacancy takes 0.83 eV on Ni and 1.60 eV on Al, in the growth for which the heat of solution is given. A kind that takes over 0.3 eV more than the cheapest is rare, and its binding doesn't count.", "The remaining notes are on the crystal's structure and ground state.", "Learned potentials relaxed some other structures of this formula and put them higher, and DFT didn't calculate them, so one may still be lower."]}, "run_times": {"this_property": ["Choice of a supercell: 3 s on 16 vCPUs (Intel Xeon).", "r²SCAN single point, 3 runs (2 atoms, 6,912 k-points): 9 to 10 s each on 4 vCPUs (Intel Xeon), summing to 28 s.", "r²SCAN single point, 14 runs: from 15 s (64 atoms, 3×3×3 k-mesh, spin-polarised) to 1.8 min (63 atoms, 6×6×6 k-mesh) on 16 vCPUs, summing to 11 min.", "r²SCAN relaxation in a fixed cell, 12 runs (3×3×3 k-mesh): from 13 s to 66 s (both of those: 63 atoms, 4 steps) on 16 vCPUs, summing to 6.0 min.", "Together these used 4.6 vCPU-hours.", "Its runs, timed or not, include those on the perfect crystal, but not any shared ones behind its elements' energies and its competing phases."]}}